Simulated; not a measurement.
{"series": "N2O*, on the clean faces of conductors", "what_changes": "the face", "about": "These values are gathered from the members' own records, and the series may have further members that aren't given here. A pair of members is compared in the methods that have both. The methods disagree on it if two put it in opposite orders, each by more than any stated margin, and it's otherwise too close to tell if one is within that margin. Signs are counted likewise. A percentage is null where the mean size is within the margin. Agreement between methods doesn't show that they're right.", "quantities": [{"quantity": "the energy of N2O(g) → N2O*, in eV", "methods_and_checks": ["Plane-wave PAW DFT. rev-vdW-DF2 made the structures and vibrations, from starts that learned potentials proposed, and r²SCAN+rVV10, optB88-vdW and RPBE are single points on those structures. optB88-vdW is close kin to rev-vdW-DF2, so their agreement shows little, and RPBE has no dispersion, so it binds large fragments too weakly. A star marks what is adsorbed. Each fragment is alone in its cell on a clean face, where a film that grows is crowded and rough. Energies are electronic, with no zero-point energy unless they say so. Against 9 binding energies of H, O and small molecules on Ru, Rh and Ir, derived from measurements, the mean absolute error was 0.33 eV (29% of the mean size) in rev-vdW-DF2, 0.49 (43%) in r²SCAN+rVV10, 0.33 (29%) in optB88-vdW and 0.29 (25%) in RPBE. In rev-vdW-DF2, all of them were too strong. RPBE's error is mostly that of NH₃ and two alkanes, which it binds too weakly or not at all. In rev-vdW-DF2, 7 differences between them of over 0.2 eV (0.61 on average) were 25% off, and 100% had the right sign. So rev-vdW-DF2 missed our pass mark (0.2 eV and 25%, with differences under 50% off and 85% right in sign). Trends between faces are barely tested. No measured case had a halogen, a precursor or a large ligand, or was on Mo or a compound."], "members": [{"member": "Co(0001)", "note": "In DFT 1 of its 5 starts didn't stay whole, and the lowest of those became N2* + O*, so this minimum may be a high and short-lived one, whose energy is no guide to how strongly the face binds it.", "rev-vdW-DF2": -0.82, "r²SCAN+rVV10": -0.93, "optB88-vdW": -0.82, "RPBE": 0.28}, {"member": "Cu(111)", "rev-vdW-DF2": -0.15, "r²SCAN+rVV10": -0.22, "optB88-vdW": -0.2, "RPBE": 0.1}, {"member": "Ir(111)", "rev-vdW-DF2": -0.56, "r²SCAN+rVV10": -0.74, "optB88-vdW": -0.59, "RPBE": 0.26}, {"member": "Ni(111)", "rev-vdW-DF2": -0.61, "r²SCAN+rVV10": -0.96, "optB88-vdW": -0.61, "RPBE": 0.42}, {"member": "Pt(111)", "rev-vdW-DF2": -0.2, "r²SCAN+rVV10": -0.32, "optB88-vdW": -0.22, "RPBE": 0.28}, {"member": "Rh(111)", "rev-vdW-DF2": -0.6, "r²SCAN+rVV10": -0.79, "optB88-vdW": -0.57, "RPBE": 0.22}, {"member": "Ru(0001)", "note": "In DFT 2 of its 5 starts didn't stay whole, and the lowest of those became N2* + O*, so this minimum may be a high and short-lived one, whose energy is no guide to how strongly the face binds it.", "rev-vdW-DF2": -1.25, "r²SCAN+rVV10": -1.47, "optB88-vdW": -1.22, "RPBE": -0.2}, {"member": "W(110)", "note": "In DFT 2 of its 3 starts didn't stay whole, and the lowest of those became N2* + O*, so this minimum may be a high and short-lived one, whose energy is no guide to how strongly the face binds it.", "rev-vdW-DF2": -0.71, "r²SCAN+rVV10": -0.77, "optB88-vdW": -0.72, "RPBE": -0.27}], "agreement": {"margin": 0.05, "all methods but RPBE": {"on_each_member's_sign": {"agree": 8, "disagree": 0}, "on_each_pair's_order": {"agree": 20, "disagree": 1, "too_close_to_tell": 7}}, "all methods": {"on_each_member's_sign": {"agree": 2, "disagree": 6}, "on_each_pair's_order": {"agree": 9, "disagree": 12, "too_close_to_tell": 7}}, "r²SCAN+rVV10 against rev-vdW-DF2": {"on_each_member's_sign": {"agree": 8, "disagree": 0}, "on_each_pair's_order": {"agree": 20, "disagree": 1, "too_close_to_tell": 7}, "mean_difference": -0.163, "mean_absolute_difference_as_percent_of_the_mean_size": 26.5, "mean_absolute_difference_in_changes_between_members_as_percent_of_their_mean_size": 27.4}, "optB88-vdW against rev-vdW-DF2": {"on_each_member's_sign": {"agree": 8, "disagree": 0}, "on_each_pair's_order": {"agree": 24, "disagree": 0, "too_close_to_tell": 4}, "mean_difference": -0.00625, "mean_absolute_difference_as_percent_of_the_mean_size": 3.5, "mean_absolute_difference_in_changes_between_members_as_percent_of_their_mean_size": 8.3}, "RPBE against rev-vdW-DF2": {"on_each_member's_sign": {"agree": 2, "disagree": 6}, "on_each_pair's_order": {"agree": 13, "disagree": 8, "too_close_to_tell": 7}, "mean_difference": 0.749, "mean_absolute_difference_as_percent_of_the_mean_size": 122.2, "mean_absolute_difference_in_changes_between_members_as_percent_of_their_mean_size": 94.6}}}]}